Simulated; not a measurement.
{"formula": "LaFePdSb2", "space_group": "P2_1/m", "property": "relaxed structure and formation energy", "method": {"name": "r²SCAN", "program": "dft", "known_error": "On magnetic metals in our tests, it missed measured formation enthalpies by 0.08 eV per atom and volumes by 2% on average. Its competing phases and elements may have used any of our builds. Put on one zero, their energies agreed within 0.13 meV per atom in nine of ten, but about one magnetic run in fifty ended in another state."}, "notes": ["A learned potential took the relaxation's first steps, and DFT finished it. No distortion of lower symmetry was looked for, except any that an order of spins or orbitals brings, so the crystal may be unstable against one.", "The values with spin–orbit coupling rest on a further run, with no atom moved and the spins started along c. All the others leave it out.", "The hull is built from a list of measured and predicted phases of these elements, in the same method. Most of those were relaxed by a learned potential and then loosely by DFT, which in a few left the potential's cell as it was.", "In our tests the cohesive energies of 22 transition metals missed by 0.4 eV per atom on average, and a compound carries its elements' errors in proportion.", "The states at the Fermi level are averaged over about 0.1 eV.", "A label such as Sb1 counts that element's sites, in the structure's order.", "Our list of phases has no other structure of this formula, so none was compared.", "r²SCAN puts the magnetic metals Cr, Fe and Co too low in energy beside many of their compounds, so one that has been made can seem unstable, most of all where that element is among its competing phases. In our tests, the formation energies of CoSb, Co₂P, Zr₂Co, HfCo₂, FeGe, FeSi and Cr₃Si lay about 0.1 to 0.2 eV per atom above measured ones, but those of Pt's alloys with Cr or Fe (CrPt₃, FePt, FePt₃ and Fe₃Pt) lay about as far below.", "r²SCAN can give a metal moments that are too large, or that the real one lacks, and can choose the wrong order."], "caution": "Some of these results are doubtful; see the notes after them.", "values": {"formation_energy_eV_per_atom": -0.665, "energy_above_hull_meV_per_atom": 131, "cohesive_energy_eV_per_atom": 4.22, "band_gap_eV": 0.0, "states_at_fermi_level_per_eV_per_atom": 0.39, "unenhanced_sommerfeld_coefficient_mJ_per_K2_per_mol_of_atoms": 0.93, "density_g_per_cm3": 8.11, "volume_Å3_per_atom": 22.3, "magnetic_order": "antiferromagnetic", "kind_of_order_is_decided_in_this_method": true, "net_moment_μB_per_formula_unit": 0.0, "formation_energy_with_spin_orbit_eV_per_atom": -0.662, "band_gap_with_spin_orbit_eV": 0.0, "states_at_fermi_level_with_spin_orbit_per_eV_per_atom": 0.39, "dimensions_of_bonding": 3, "is_polar": false, "nearest_neighbours_Å": {"Fe–Sb": 2.54, "Pd–Sb": 2.7, "La–Pd": 3.21}, "neighbours": {"La": "4 Pd (1 at 3.21, 2 at 3.42 and 1 at 3.47 Å), 8 Sb at 3.36 to 3.63 Å and 3 Fe (2 at 3.45 and 1 at 3.61 Å) [1 more Sb at 3.75 Å]", "Fe": "5 Sb at 2.54 to 2.68 Å and 3 La (2 at 3.45 and 1 at 3.61 Å)", "Pd": "4 Sb (1 at 2.70, 2 at 2.75 and 1 at 2.77 Å), 2 Pd at 3.09 Å and 4 La (1 at 3.21, 2 at 3.42 and 1 at 3.47 Å)", "Sb1": "1 Fe at 2.54 Å, 4 Pd (1 at 2.70, 2 at 2.75 and 1 at 2.77 Å) and 4 La (2 at 3.41 and 2 at 3.63 Å) [1 more La at 3.75 Å]", "Sb2": "4 Fe (1 at 2.55, 2 at 2.62 and 1 at 2.68 Å), 2 Sb at 3.11 Å and 4 La (1 at 3.36, 1 at 3.47 and 2 at 3.56 Å)"}, "shortest_distances_of_other_pairs_Å": {"Fe–Fe": 3.69}, "lowest_mixture_of_other_formulas": [{"formula": "LaPd2Sb2", "space_group": "P4/nmm", "share_of_atoms": 0.333, "formation_energy_eV_per_atom": -0.955, "structure_is_from": "the Materials Project"}, {"formula": "LaSb", "space_group": "Fm-3m", "share_of_atoms": 0.267, "formation_energy_eV_per_atom": -1.534, "structure_is_from": "the Materials Project"}, {"formula": "PdSb2", "space_group": "Pa-3", "share_of_atoms": 0.2, "formation_energy_eV_per_atom": -0.344, "structure_is_from": "the Materials Project"}, {"formula": "Fe", "share_of_atoms": 0.2}], "energy_above_that_mixture_meV_per_atom": 131}, "structure": {"cell": {"a": 4.718, "b": 4.781, "c": 9.89, "beta": 91.1}, "sites": [["La", "2e", 0.2379, 0.25, 0.2576], ["Fe", "2e", 0.1911, 0.25, 0.893], ["Pd", "2e", 0.7073, 0.25, 0.4964], ["Sb", "2e", 0.2223, 0.25, 0.6364], ["Sb", "2e", 0.7108, 0.25, 0.0074]], "relaxed_in": "r²SCAN", "before_relaxation": {"source": "a calculated one from the Open Quantum Materials Database", "space_group": "P4/nmm", "origin_choice": 2, "cell": {"a": 4.585, "c": 10.167}, "sites": [["La", "2c", 0.25, 0.25, 0.2523], ["Fe", "2c", 0.25, 0.25, 0.6122], ["Pd", "2a", 0.75, 0.25, 0], ["Sb", "2b", 0.75, 0.25, 0.5], ["Sb", "2c", 0.25, 0.25, 0.8541]]}}, "notes_on_the_results": {"notes": ["The crystal's relaxation began in space group P4/nmm with 10 atoms in the primitive cell, and didn't keep that symmetry.", "The formation energy is relative to double hcp La, ferromagnetic bcc Fe, fcc Pd (ferromagnetic in r²SCAN, unlike the real metal; the moments lower that metal by about 10 meV per Pd atom) and rhombohedral Sb.", "The pattern of the opposed spins is in doubt, since the order that was lowest in rougher runs seems to lack a change of structure by which the ground state gained."]}, "run_times": {"relaxation_and_ground_state": ["The learned potential PET-OMat, first guess at the structure, which DFT may not use (10 atoms): 8 s on 4 vCPUs (Intel Xeon).", "r²SCAN single point, 8 runs (10 atoms): from 17 s (196 k-points, light settings) to 47 s (192 k-points, spin-polarised, light settings) on 4 vCPUs (Intel Xeon), summing to 4.5 min.", "r²SCAN single point, 14 runs (spin-polarised): from 22 s (10 atoms, 384 k-points) to 2.2 min (20 atoms, 256 k-points) on 16 vCPUs, summing to 12 min.", "r²SCAN relaxation, 3 runs (spin-polarised): from 14 s (10 atoms, 192 k-points, 6 steps) to 65 s (20 atoms, 80 k-points, 6 steps) on 16 vCPUs, summing to 2.3 min.", "r²SCAN single point with band energies (20 atoms, 256 k-points, bands at 179 k-points, spin-polarised): 3.6 min on 16 vCPUs (Intel Xeon).", "r²SCAN single point with density of states (20 atoms, 48 k-points, 384-point k-mesh for the density of states, spin-polarised): 30 s on 16 vCPUs (AMD EPYC).", "r²SCAN+SOC single point with density of states (20 atoms, 48 k-points, 384-point k-mesh for the density of states): 1.9 min on 16 vCPUs (AMD EPYC).", "Together these used 5.6 vCPU-hours."]}}